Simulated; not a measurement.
{"formula": "CoIr2", "space_group": "P-3m1", "property": "plasma frequency and Fermi velocity", "method": {"name": "r²SCAN", "program": "The DFT code and BoltzTraP2 26.3.1", "known_error": "In our tests on 28 metals, its plasma frequencies missed the measured ones by 13% in the median and were mostly too high, most of all in the magnets Fe and FeSn, at 1.7 and 2.6 times the measured."}, "notes": ["BoltzTraP2 interpolated the bands from 724 irreducible k-points. The sums over the Fermi surface are at 300 K, without spin–orbit coupling. The plasma frequency is Drude's, unscreened. All electrons are taken to have one mean free path λ, which isn't calculated. Correlations that make electrons heavier are left out.", "These are the figures of the magnetic order that is given, and can change much with that order.", "The remaining notes are on the crystal's structure and ground state.", "r²SCAN puts the magnetic metals Cr, Fe and Co too low in energy beside many of their compounds, so one that has been made can seem unstable, most of all where that element is among its competing phases.", "r²SCAN can give a metal moments that are too large, or that the real one lacks, and can choose the wrong order."], "structure": {"cell": {"a": 2.677, "c": 6.416}, "sites": [["Co", "1a", 0, 0, 0], ["Ir", "2d", "1/3", "2/3", 0.3224]], "relaxed_in": "r²SCAN", "starting_structure": "a calculated one from the Alexandria database"}, "values": {"plasma_frequency_eV": 6.74, "rms_fermi_velocity_1e5_m_per_s": 4.63, "resistivity_times_mean_free_path_1e-16_ohm_m2": 5.72, "lowest_plasma_frequency_eV": 4.25, "highest_plasma_frequency_eV": 7.69, "resistivity_times_mean_free_path_along_best_axis_1e-16_ohm_m2": 4.6, "resistivity_times_mean_free_path_along_worst_axis_1e-16_ohm_m2": 11.1}, "ground_state": {"method": "r²SCAN", "program": "dft", "energy_above_hull_meV_per_atom": 38, "magnetic_order": "antiferromagnetic"}, "notes_on_the_results": {"notes": ["The plasma frequency is 7.69 eV in the ab plane and 4.25 along c, with a root mean square of 6.74. On their own k-mesh, these sums have 1.08 states per eV and atom at the Fermi level.", "The resistivity times λ is 4.60 × 10⁻¹⁶ Ω m² in the ab plane and 11.1 along c, with a harmonic mean of 5.72."]}, "run_times": {"this_property": ["r²SCAN single point with band energies, 6 runs (6 atoms, 1,296 k-points, spin-polarised): from 10 s (bands at 101 k-points) to 19 s (bands at 320 k-points) on 16 vCPUs (AMD EPYC), summing to 86 s.", "BoltzTraP2, band interpolation and Boltzmann transport, 3 runs (6 atoms, 24 bands): from 23 s (101 irreducible k-points) to 31 s (279 irreducible k-points) on 4 vCPUs (AMD EPYC), summing to 80 s.", "Together these used 28 vCPU-minutes."]}}